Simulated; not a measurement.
{"material": "amorphous SiO₂/largely crystalline HfO₂ with an oxide layer of 75% Al and 25% Ag", "family": "dipole layers between amorphous silica and largely crystalline hafnia", "design": {"dopant": "Al", "codopant": "Ag", "share": 25}, "added_cations_1e14_per_cm2": {"Ag": 1.81, "Al": 5.44}, "method": "Learned potentials made this structure. NEP89 quenched the two films, and PET-MAD relaxed them, and then, with every mass set to 25 u, melted the middle of the stack at 5000 K, held it at 3200 K for 4.5 ps, cooled it to 1400 K in 9 ps and then to 100 K, and relaxed it. r²SCAN at 500 eV (PAW, Γ point, dipole correction) then relaxed it for up to 12 steps, towards 0.12 eV/Å. Atoms tagged 0 stayed where the potentials put them, and those tagged 2 moved as one body. The undoped stacks' and crystalline oxides' values were calculated beforehand in the DFT code, with the same PAW files. A threshold shift is the vacuum step of a blank, which is the same stack with a layer of HfO₂, less this stack's.", "check_against_measurements": "This method missed its check: for six elements, differences between mean shifts were 0.32 V off, where 0.25 was allowed and predicting no change gives 0.44. That supports a large change's direction, and not its size. The other quantities are unchecked. No measured shift was compared for Ag. Measured with Al alone, in other stacks: +40 mV for each 10¹⁴/cm² (Suarez-Segovia et al., IEEE Electron Device Letters), and +0.12 V for 0.56 nm of its oxide (Zheng et al., IEEE Transactions on Electron Devices, 2022).", "limits": "There is no silicon channel, gate metal or fixed charge, and the layer was put at the interface by hand. The potentials have no explicit long-range electrostatics. PET-MAD's energies favour large dipoles more than r²SCAN's do, so it probably exaggerates differences between layers. The slab's free faces can set its gap. The melt's height is fixed by an assumed volume for each oxide, which the added thickness mostly repeats.", "note": "This is one small glass. Its step scatters from glass to glass by 0.6 to 1.2 V, depending on the layer, so only the mean of many is a prediction. A state's shares are as the DFT code divides it among the atoms, and another division would give other shares.", "zero_of_the_shifts": "The blank only adds HfO₂ to HfO₂, which should shift nothing, yet its vacuum step lies 0.26 ± 0.05 V from that of the stack with no layer, for an unknown cause. So the zero of these shifts is unsure by about that much, and those from the blank were mostly more negative than the measured ones.", "threshold_shift_of_all_cells_V": {"mean": -0.353, "standard_error": 0.078, "cells": 125, "mean_from_the_stack_with_no_layer": -0.095}, "r2SCAN": {"vacuum_step_hafnia_less_silica_eV": -1.486, "slab_gap_eV": 3.003, "highest_filled_state_shares": {"O": 0.42, "Si": 0.01, "Hf": 0.02, "Al": 0.0, "Ag": 0.55}, "lowest_empty_state_shares": {"O": 0.46, "Si": 0.01, "Hf": 0.33, "Al": 0.04, "Ag": 0.15}, "threshold_shift_V": 0.103, "largest_force_left_eV_per_angstrom": 0.116, "dopants": {"Ag": {"effective_coordination_number": 4.17, "oxygen_bond_angstrom": 2.409, "share_of_its_oxygens_on_Si": 0.38, "share_of_its_oxygens_on_Hf": 0.38}, "Al": {"effective_coordination_number": 4.04, "oxygen_bond_angstrom": 1.793, "share_of_its_oxygens_on_Si": 0.21, "share_of_its_oxygens_on_Hf": 0.68}}, "Si_O_Si_bridges": 45, "oxygens_on_one_Si": 6, "O_O_bonds": 0}, "structure_from_the_learned_potentials": {"cell_angstrom": [10.5, 10.5, 29.0], "elements": "O O O O O O O O Si O Si O O O Si O Si O O Si O Si O O Si Si Si O O O Si O O O Si O Si O O O Si O O O O O O O O Si Si Si Si O Si O O O O Si O O Si O Si O Si O O O Si Si Hf O O Hf Hf O O O O Hf O O O O O Hf O Hf O O O O Hf O O Hf O Hf O Hf O O O O O O Hf O O O O Hf Hf Hf O Hf O O Hf O O O Hf O Hf O O O Hf Hf O O Hf O Hf O O O Hf O Hf O Al O O O Al Al Al O O Al Al O O O Ag Ag O O", "tags": "001010101101101100101000000111100101010101101000101000101111001110101011212122221212212111121121211212122211222212112122112122122122112111121211111111111111111111", "positions_angstrom": [[5.346, 7.885, 5.788], [6.791, 5.822, 6.189], [9.855, 9.76, 12.635], [0.037, 2.566, 7.004], [6.499, 5.666, 12.839], [3.437, 4.273, 8.423], [8.783, 5.168, 12.32], [1.665, 0.792, 6.036], [2.766, 9.096, 10.971], [6.795, 0.766, 10.664], [1.586, 2.216, 6.798], [7.273, 4.912, 10.243], [2.472, 7.85, 11.99], [2.336, 8.826, 7.534], [7.47, 10.172, 9.66], [1.617, 3.234, 10.149], [7.77, 0.373, 6.637], [4.191, 5.452, 6.164], [7.191, 3.058, 12.104], [1.474, 7.513, 8.011], [5.135, 1.63, 12.524], [8.383, 5.905, 6.458], [7.542, 0.557, 8.232], [5.347, 9.317, 7.984], [9.937, 8.491, 6.248], [5.214, 8.133, 9.099], [2.143, 9.734, 6.173], [0.346, 3.63, 12.329], [7.611, 8.41, 12.759], [3.872, 8.37, 9.968], [10.292, 10.226, 11.122], [5.153, 6.782, 8.184], [8.458, 3.424, 8.323], [2.452, 2.011, 12.305], [2.932, 2.97, 9.238], [3.597, 10.344, 11.508], [5.375, 6.476, 6.586], [9.609, 5.459, 17.808], [8.534, 5.994, 8.083], [3.17, 5.343, 11.112], [9.028, 3.075, 6.825], [7.599, 0.62, 13.121], [9.908, 4.857, 10.044], [8.937, 9.77, 6.338], [0.708, 6.185, 11.943], [9.098, 7.178, 5.711], [3.725, 9.862, 5.732], [1.899, 6.135, 7.231], [9.037, 9.916, 10.123], [8.52, 4.809, 9.194], [8.357, 9.688, 13.368], [2.922, 4.879, 6.992], [5.168, 9.394, 6.356], [10.449, 7.977, 7.702], [7.912, 8.343, 16.011], [0.84, 8.941, 5.469], [6.642, 8.708, 9.813], [1.24, 9.612, 10.601], [0.068, 1.324, 11.175], [1.123, 2.495, 11.493], [6.382, 10.398, 5.923], [2.355, 1.893, 8.184], [2.138, 6.499, 11.04], [4.016, 2.212, 10.192], [6.713, 1.504, 12.105], [8.192, 1.866, 6.128], [3.82, 1.435, 11.621], [2.261, 3.598, 6.2], [1.621, 7.082, 9.587], [8.988, 4.465, 5.974], [10.199, 4.928, 11.632], [7.297, 4.652, 11.864], [3.906, 2.472, 23.106], [2.698, 6.08, 14.491], [2.618, 4.225, 23.476], [5.264, 7.64, 17.815], [1.241, 4.224, 22.006], [0.119, 9.475, 21.71], [7.899, 5.968, 21.515], [7.893, 9.469, 21.515], [3.596, 0.588, 15.604], [3.903, 9.472, 23.107], [0.531, 5.478, 15.493], [5.372, 5.973, 21.708], [5.057, 7.722, 23.527], [9.812, 2.242, 18.503], [2.645, 9.473, 21.523], [5.4, 4.172, 18.245], [1.522, 3.511, 17.602], [0.982, 6.968, 14.08], [7.021, 7.247, 15.224], [7.863, 7.721, 23.468], [7.209, 0.692, 19.744], [8.147, 4.478, 15.57], [1.24, 7.725, 22.008], [1.619, 9.207, 17.699], [2.612, 0.723, 23.478], [7.905, 9.317, 19.321], [1.43, 7.754, 19.876], [3.909, 5.972, 23.104], [9.491, 9.918, 18.124], [6.492, 4.224, 22.001], [9.214, 7.651, 19.451], [10.304, 7.725, 23.531], [5.059, 4.223, 23.528], [2.615, 7.725, 23.479], [1.618, 6.348, 17.764], [6.642, 4.209, 19.915], [9.152, 9.472, 23.099], [2.649, 5.976, 21.522], [0.121, 2.475, 21.71], [5.368, 9.475, 21.711], [1.338, 4.264, 19.881], [9.154, 2.474, 23.1], [2.396, 5.001, 16.158], [2.777, 9.37, 19.376], [5.055, 0.724, 23.53], [2.639, 2.677, 19.155], [7.862, 0.725, 23.464], [10.302, 0.724, 23.528], [3.034, 9.332, 16.141], [6.678, 7.775, 19.824], [7.865, 4.226, 23.477], [6.556, 5.933, 17.969], [6.485, 0.724, 21.998], [7.895, 2.482, 21.516], [0.194, 7.756, 18.065], [0.124, 5.976, 21.715], [10.306, 4.222, 23.53], [4.146, 2.528, 17.758], [1.238, 0.724, 22.006], [9.153, 5.972, 23.102], [8.733, 1.607, 16.026], [4.019, 5.562, 17.518], [6.488, 7.724, 21.998], [3.989, 7.512, 19.432], [2.778, 5.945, 19.377], [4.22, 9.575, 18.056], [3.31, 3.501, 15.275], [2.647, 2.47, 21.524], [8.083, 5.919, 19.35], [5.369, 2.475, 21.71], [8.024, 2.601, 19.475], [3.934, 4.208, 19.689], [9.312, 5.735, 15.884], [2.055, 0.782, 19.674], [9.386, 6.726, 14.213], [9.18, 4.248, 19.841], [7.56, 2.895, 16.018], [0.014, 4.043, 18.577], [4.262, 2.16, 15.915], [8.434, 9.513, 15.008], [5.889, 2.69, 15.502], [7.696, 6.867, 13.58], [9.537, 0.959, 17.333], [1.521, 8.585, 15.007], [4.367, 7.895, 16.11], [7.075, 3.015, 17.782], [3.663, 4.413, 13.068], [5.697, 5.004, 15.026], [7.058, 8.81, 17.375], [9.245, 7.563, 16.599]]}, "structure_after_r2SCAN": {"cell_angstrom": [10.5, 10.5, 29.0], "elements": "O O O O O O O O Si O Si O O O Si O Si O O Si O Si O O Si Si Si O O O Si O O O Si O Si O O O Si O O O O O O O O Si Si Si Si O Si O O O O Si O O Si O Si O Si O O O Si Si Hf O O Hf Hf O O O O Hf O O O O O Hf O Hf O O O O Hf O O Hf O Hf O Hf O O O O O O Hf O O O O Hf Hf Hf O Hf O O Hf O O O Hf O Hf O O O Hf Hf O O Hf O Hf O O O Hf O Hf O Al O O O Al Al Al O O Al Al O O O Ag Ag O O", "tags": "001010101101101100101000000111100101010101101000101000101111001110101011212122221212212111121121211212122211222212112122112122122122112111121211111111111111111111", "positions_angstrom": [[5.346, 7.885, 5.788], [6.791, 5.822, 6.189], [9.971, 9.861, 12.533], [0.037, 2.566, 7.004], [6.553, 5.854, 12.746], [3.437, 4.273, 8.423], [8.807, 5.249, 12.301], [1.665, 0.792, 6.036], [2.766, 9.131, 10.924], [6.788, 0.815, 10.622], [1.586, 2.216, 6.798], [7.274, 4.976, 10.216], [2.396, 7.895, 11.95], [2.336, 8.826, 7.534], [7.46, 10.185, 9.653], [1.664, 3.326, 10.176], [7.77, 0.373, 6.637], [4.191, 5.452, 6.164], [7.16, 3.167, 12.066], [1.474, 7.513, 8.011], [5.152, 1.653, 12.495], [8.383, 5.905, 6.458], [7.542, 0.557, 8.232], [5.347, 9.317, 7.984], [9.937, 8.491, 6.248], [5.214, 8.133, 9.099], [2.143, 9.734, 6.173], [0.289, 3.586, 12.32], [7.695, 8.579, 12.624], [3.863, 8.372, 9.955], [10.332, 10.277, 10.994], [5.153, 6.782, 8.184], [8.458, 3.424, 8.323], [2.426, 1.987, 12.288], [2.932, 2.97, 9.238], [3.605, 10.341, 11.528], [5.375, 6.476, 6.586], [9.752, 5.708, 17.602], [8.534, 5.994, 8.083], [3.317, 5.459, 11.052], [9.028, 3.075, 6.825], [7.709, 0.773, 13.008], [9.906, 4.828, 10.041], [8.937, 9.77, 6.338], [0.797, 6.11, 11.89], [9.098, 7.178, 5.711], [3.725, 9.862, 5.732], [1.899, 6.135, 7.231], [9.04, 9.926, 10.072], [8.52, 4.809, 9.194], [8.461, 9.841, 13.236], [2.922, 4.879, 6.992], [5.168, 9.394, 6.356], [10.449, 7.977, 7.702], [8.052, 8.56, 15.847], [0.84, 8.941, 5.469], [6.635, 8.719, 9.816], [1.271, 9.652, 10.473], [0.098, 1.372, 10.99], [1.124, 2.511, 11.462], [6.382, 10.398, 5.923], [2.355, 1.893, 8.184], [2.174, 6.504, 10.993], [4.003, 2.19, 10.185], [6.724, 1.597, 12.043], [8.192, 1.866, 6.128], [3.817, 1.438, 11.627], [2.261, 3.598, 6.2], [1.611, 7.085, 9.572], [8.988, 4.465, 5.974], [10.215, 4.918, 11.624], [7.307, 4.757, 11.836], [4.085, 2.784, 22.887], [2.85, 6.395, 14.36], [2.796, 4.537, 23.257], [5.411, 7.936, 17.601], [1.419, 4.536, 21.787], [0.297, 9.786, 21.491], [8.077, 6.279, 21.297], [8.071, 9.781, 21.296], [3.749, 0.887, 15.381], [4.081, 9.784, 22.888], [0.675, 5.722, 15.296], [5.55, 6.285, 21.49], [5.235, 8.034, 23.308], [9.964, 2.53, 18.285], [2.823, 9.784, 21.305], [5.565, 4.479, 18.034], [1.676, 3.785, 17.408], [1.126, 7.25, 13.901], [7.168, 7.45, 15.082], [8.041, 8.033, 23.249], [7.357, 0.996, 19.542], [8.291, 4.753, 15.349], [1.418, 8.037, 21.789], [1.782, 9.531, 17.494], [2.79, 1.034, 23.259], [8.064, 9.615, 19.107], [1.588, 8.06, 19.656], [4.087, 6.284, 22.885], [9.642, 10.22, 17.905], [6.67, 4.535, 21.782], [9.376, 7.95, 19.227], [10.482, 8.036, 23.312], [5.237, 4.534, 23.31], [2.793, 8.037, 23.261], [1.766, 6.649, 17.546], [6.808, 4.495, 19.694], [9.33, 9.784, 22.88], [2.827, 6.288, 21.304], [0.299, 2.786, 21.491], [5.546, 9.786, 21.492], [1.502, 4.576, 19.662], [9.332, 2.785, 22.881], [2.531, 5.288, 15.97], [2.947, 9.678, 19.157], [5.233, 1.035, 23.312], [2.811, 2.98, 18.935], [8.04, 1.037, 23.245], [10.48, 1.035, 23.309], [3.187, 9.637, 15.934], [6.84, 8.084, 19.618], [8.043, 4.537, 23.258], [6.709, 6.23, 17.776], [6.663, 1.036, 21.78], [8.073, 2.793, 21.297], [0.368, 8.079, 17.853], [0.302, 6.287, 21.496], [10.484, 4.533, 23.311], [4.32, 2.822, 17.543], [1.416, 1.036, 21.787], [9.331, 6.283, 22.883], [8.901, 1.901, 15.798], [4.164, 5.862, 17.315], [6.666, 8.036, 21.779], [4.138, 7.816, 19.216], [2.934, 6.247, 19.162], [4.391, 9.886, 17.847], [3.466, 3.774, 15.085], [2.825, 2.782, 21.305], [8.262, 6.21, 19.131], [5.547, 2.786, 21.492], [8.174, 2.893, 19.248], [4.102, 4.516, 19.479], [9.465, 5.987, 15.692], [2.227, 1.091, 19.468], [9.528, 6.978, 14.019], [9.344, 4.53, 19.653], [7.715, 3.173, 15.788], [0.164, 4.316, 18.383], [4.441, 2.441, 15.712], [8.563, 9.733, 14.864], [6.054, 2.948, 15.26], [7.815, 7.03, 13.436], [9.696, 1.256, 17.106], [1.647, 8.857, 14.853], [4.514, 8.204, 15.901], [7.23, 3.311, 17.552], [3.74, 4.545, 12.967], [5.75, 5.311, 14.937], [7.209, 9.073, 17.186], [9.399, 7.808, 16.419]]}, "run_times": ["melt and quench of 2 cells with the learned potential PET-MAD, 64 runs (162 atoms): 2,179 to 6,500 s each on 4 vCPUs (AMD EPYC, Intel Xeon).", "r²SCAN relaxation, 127 runs (162 atoms): 92 to 948 s each on 16 vCPUs (AMD EPYC, Intel Xeon).", "HSE06 single point, 4 runs (162 atoms): 328 to 1,134 s each on 16 vCPUs (AMD EPYC, Intel Xeon)."]}